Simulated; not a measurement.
{"material": "amorphous Ge₁₈Te₈₂", "family": "infrared chalcogenide glasses", "design": {"base": "Te", "second": "Ge", "second_percent": 18, "third": null, "third_percent": 0, "fourth": null, "fourth_percent": 0}, "nominal_atomic_percent": {"Ge": 18.0, "Te": 82.0}, "method": "One cell of this glass, which learned potentials quenched from the melt and DFT then relaxed. One cell's values scatter about the glass's. The melts were cooled under a load, which was chosen to bring six trial glasses near their measured densities. So fast a quench leaves more disorder than a real glass has, and the composition may really crystallise or unmix. VASP then calculated the cells in r²SCAN+rVV10 at one k-point, without spin. A cell counts as relaxed if no force is over 0.15 eV/Å. A learned potential proposes how the ions follow a strain or a field, and directions in which it slides are pinned. That can leave one cell's modulus a fifth too high. The moduli are Voigt's averages, an upper bound. Neighbours are counted within 0.4 Å of the sum of their covalent radii but not across four-membered rings, and their means are over the atoms. The mean bond length averages each kind of bond's median. The formation energy is from the elements' crystals and molecules, whose runs had their own cutoff and k-meshes, with no correction. The electrons' responses are plain r²SCAN's. The spectrum is of independent electrons on a finer mesh, with the empty bands raised by HSE06's shift. Tauc's line is fitted where α is 100,000 to 400,000 per cm. The index is at 1550 nm, from that spectrum alone. The index leaves out the defects' absorption, below the Tauc gap or under 0.25 eV in r²SCAN. A nearly gapless cell's index can be a fifth from the others'.", "check_against_measurements": {"summary": "Against measurements on chalcogenide films and glasses, this method's mean error, and its root-mean-square error in a change, were: density 3% low and 4% (32 cases, and 1 with no value); Young's modulus 14% low and 20% (32 cases); index 7% high and 11% (18 cases); dielectric constant κ 4% high and 24% (8 cases, and 2 with no value); Tauc gap 22% low and 29% (27 cases). Over amorphous materials of all sorts, they were 1% high and 2% for 50 bond lengths, and 1% high and 13% for 53 coordination numbers. Between like materials the Tauc gap did no better than predicting no change. There were too few cases to judge dielectric constant κ. No formation energy or thermal conductivity was compared.", "properties": {"density": {"bar": "met", "least_change_taken_as_resolved": "10%"}, "Young's modulus": {"bar": "missed, with an error in a change of 20%, against a bar of 13% and 44% for predicting no change", "least_change_taken_as_resolved": "22%"}, "refractive index": {"bar": "missed, with an error in a change of 11%, against a bar of 3.5% and 22% for predicting no change", "least_change_taken_as_resolved": "13%"}, "mean bond length": {"bar": "missed, with an error in a change of 2.7% among films, against a bar of 2% and 22% for predicting no change", "least_change_taken_as_resolved": "4%"}, "mean coordination number": {"bar": "missed, with an error in a change of 13% (15% among films), against a bar of 10% and 69% for predicting no change", "least_change_taken_as_resolved": "17%"}}, "failed": {"Tauc gap, between like materials": "an error in a change of 29%, against a bar of 9% and 24% for predicting no change"}}, "atoms_in_the_cell": {"Ge": 18, "Te": 82}, "density_g_per_cm3": 5.414, "youngs_modulus_gpa": 18.458, "mean_coordination": 2.5, "mean_bond_length_angstrom": 2.726, "formation_energy_ev_per_atom": 0.095, "refractive_index": 4.494, "tauc_gap_ev": 0.581, "bulk_modulus_gpa": 15.267, "shear_modulus_gpa": 7.107, "hse06_gap_between_levels_at_gamma_ev": 0.335, "failures": ["It gave no response to a field. Its gap in r²SCAN is under 0.25 eV, which is too narrow for a finite field."], "structure_from_the_learned_potential": {"cubic_cell_side_angstrom": 15.145, "positions_angstrom": {"Ge": [[10.049, 2.852, 0.165], [6.921, 4.969, 5.279], [12.468, 12.456, 14.88], [15.133, 2.253, 3.304], [8.637, 5.094, 2.269], [5.148, 11.004, 11.528], [13.132, 0.461, 5.627], [14.526, 6.883, 6.816], [14.835, 13.534, 2.766], [13.226, 10.282, 7.17], [1.868, 9.71, 6.323], [10.144, 10.88, 2.21], [6.878, 5.424, 9.092], [3.754, 12.265, 8.625], [7.993, 7.667, 6.975], [11.378, 6.337, 0.338], [2.092, 4.708, 8.404], [15.027, 3.72, 5.284]], "Te": [[10.603, 8.636, 3.522], [2.663, 6.075, 14.899], [14.181, 10.699, 11.976], [11.032, 0.491, 14.913], [5.507, 14.996, 2.544], [11.506, 11.998, 6.249], [14.674, 9.543, 5.097], [12.127, 12.54, 2.389], [6.576, 13.469, 11.517], [9.373, 5.752, 5.78], [14.239, 13.256, 5.541], [5.16, 4.772, 10.899], [13.627, 14.797, 11.413], [10.218, 1.614, 11.585], [5.51, 2.868, 14.432], [10.496, 12.896, 11.672], [4.773, 2.82, 3.496], [5.03, 14.242, 13.673], [8.659, 13.483, 8.761], [8.526, 3.465, 8.246], [1.508, 6.983, 11.983], [0.55, 1.242, 10.502], [7.76, 1.546, 10.155], [3.665, 2.703, 9.017], [1.508, 11.439, 2.615], [8.005, 9.916, 5.636], [12.794, 5.526, 13.401], [10.736, 5.21, 9.701], [6.777, 8.926, 12.28], [9.63, 14.67, 4.742], [2.712, 0.606, 7.212], [14.688, 11.571, 8.904], [9.893, 10.167, 14.892], [8.338, 7.575, 9.599], [6.956, 8.563, 3.207], [13.588, 1.503, 14.462], [12.616, 8.237, 1.615], [3.105, 0.383, 1.32], [2.988, 12.342, 0.282], [3.332, 6.821, 9.608], [14.782, 1.865, 7.073], [13.054, 5.294, 5.071], [1.28, 8.826, 8.69], [12.229, 2.865, 10.015], [4.521, 9.991, 3.219], [3.064, 9.787, 14.232], [12.829, 1.121, 3.134], [2.73, 12.164, 6.225], [11.565, 4.206, 1.83], [5.677, 9.076, 14.827], [0.318, 3.412, 1.066], [2.347, 4.945, 2.282], [8.639, 12.389, 13.775], [3.172, 8.085, 4.767], [5.552, 6.448, 7.016], [7.85, 2.621, 1.458], [14.748, 4.964, 9.067], [5.827, 5.657, 2.987], [2.088, 5.044, 5.812], [11.513, 10.277, 11.463], [14.631, 10.813, 14.776], [2.817, 15.125, 11.958], [8.165, 12.242, 3.242], [5.451, 10.375, 8.96], [6.567, 2.452, 5.594], [12.53, 7.175, 10.788], [2.317, 12.477, 10.812], [4.976, 14.609, 8.444], [1.017, 4.095, 11.709], [5.942, 12.26, 1.408], [9.488, 10.881, 8.097], [2.762, 2.575, 13.537], [12.172, 8.005, 7.902], [14.756, 14.001, 14.814], [7.309, 14.19, 6.422], [1.63, 0.191, 3.739], [5.47, 5.673, 14.615], [14.882, 7.108, 14.401], [10.886, 0.963, 6.794], [9.511, 4.119, 13.068], [12.756, 13.689, 9.014], [8.784, 6.427, 14.98]]}}, "structure_relaxed_by_dft": {"cubic_cell_side_angstrom": 15.341, "positions_angstrom": {"Ge": [[10.112, 2.881, 0.347], [6.802, 5.337, 5.482], [12.614, 12.799, 15.036], [0.324, 2.454, 3.196], [8.716, 5.038, 2.529], [5.345, 11.079, 11.859], [13.514, 0.478, 5.516], [14.785, 6.921, 6.962], [15.226, 13.854, 2.654], [13.454, 10.334, 7.207], [1.914, 9.834, 6.479], [10.402, 11.135, 2.24], [6.986, 5.755, 9.238], [3.876, 12.333, 8.8], [8.252, 7.989, 7.159], [11.405, 6.47, 0.435], [2.047, 4.596, 8.471], [0.041, 3.773, 5.26]], "Te": [[10.935, 8.899, 3.577], [3.283, 6.215, 14.944], [14.273, 10.765, 12.138], [11.318, 0.677, 14.867], [5.831, 14.842, 2.446], [11.872, 12.221, 6.303], [14.969, 9.655, 5.18], [12.436, 12.754, 2.384], [6.745, 13.611, 11.758], [9.339, 5.951, 5.831], [14.616, 13.442, 5.499], [5.257, 4.968, 11.019], [13.501, 14.839, 11.599], [9.871, 1.685, 11.92], [5.138, 2.411, 13.77], [10.54, 12.836, 11.732], [4.989, 3.001, 3.327], [4.979, 14.563, 13.585], [8.802, 13.835, 8.656], [8.389, 3.629, 8.338], [1.117, 6.759, 12.252], [0.245, 0.972, 10.603], [7.599, 1.681, 10.15], [3.522, 2.561, 9.218], [1.743, 11.778, 2.574], [8.28, 10.219, 5.739], [12.554, 5.587, 13.529], [10.819, 5.204, 9.86], [6.906, 8.998, 12.607], [9.814, 14.82, 4.627], [2.601, 0.489, 7.533], [14.838, 11.577, 9.02], [9.979, 10.328, 15.147], [8.638, 7.8, 9.777], [7.118, 8.658, 3.44], [13.898, 1.669, 14.712], [12.749, 8.421, 1.528], [3.526, 0.401, 1.263], [3.098, 12.266, 0.141], [3.245, 6.581, 9.806], [14.949, 1.991, 7.123], [13.44, 5.434, 5.068], [1.403, 9.134, 8.912], [11.969, 2.698, 10.366], [4.698, 10.044, 3.399], [3.195, 9.421, 14.852], [13.375, 1.243, 3.018], [2.935, 12.231, 6.36], [11.748, 4.316, 1.869], [5.935, 9.198, 15.215], [0.194, 4.093, 1.17], [2.018, 6.02, 2.105], [8.834, 12.606, 14.029], [3.204, 8.181, 4.877], [5.706, 7.039, 7.248], [7.934, 2.594, 1.705], [14.881, 4.943, 9.076], [5.919, 5.813, 3.058], [2.312, 4.904, 5.884], [11.616, 10.236, 11.704], [14.755, 11.066, 14.924], [2.499, 15.001, 11.878], [8.296, 12.375, 3.155], [5.679, 10.522, 9.247], [6.309, 2.822, 5.796], [12.646, 7.098, 10.953], [2.273, 12.432, 10.963], [5.019, 14.68, 8.476], [0.939, 3.873, 11.993], [5.933, 12.214, 1.219], [9.735, 11.242, 8.104], [2.391, 2.741, 14.138], [12.397, 8.017, 7.922], [14.956, 14.196, 14.924], [7.541, 14.507, 6.311], [1.914, 0.282, 3.551], [5.699, 4.976, 15.059], [14.846, 6.88, 14.548], [11.215, 1.004, 6.563], [9.3, 4.294, 13.534], [12.731, 13.679, 9.156], [8.79, 6.527, 0.088]]}}, "run_times": ["melt and quench on a learned NEP in LAMMPS, and an anneal on PET-MAD-S 1.6, 6 runs (100 atoms): 797 to 1,268 s each on 4 vCPUs (AMD EPYC).", "r²SCAN+rVV10 relaxation in VASP, 6 runs (100 atoms): 1,145 to 1,983 s each on 16 vCPUs (AMD EPYC, Intel Xeon).", "a step, with no result, 4 runs: 60 to 135 s each on 16 vCPUs (AMD EPYC, Intel Xeon).", "r²SCAN+rVV10 elastic constants in VASP, 6 runs (100 atoms): 953 to 1,528 s each on 16 vCPUs (AMD EPYC, Intel Xeon).", "HSE06 levels in VASP, 4 runs (100 atoms): 175 to 320 s each on 16 vCPUs (AMD EPYC, Intel Xeon).", "r²SCAN optical spectrum in VASP, 4 runs (100 atoms): 408 to 884 s each on 16 vCPUs (AMD EPYC, Intel Xeon)."]}